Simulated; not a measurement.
{"formula": "LiGdSi2", "space_group": "Pnma", "property": "electric field gradients and quadrupole couplings", "method": {"name": "r²SCAN", "program": "dft", "known_error": "In our tests on 74 crystals, none a known magnet or with a U, 83 quadrupole couplings lay typically 10% from the measured ones, but small ones can be far off, and in four salts with nearly degenerate d orbitals Fe's Mössbauer splittings were mostly 1.6 to 3 times too large."}, "notes": ["The gradients are for atoms at rest. Vzz is the tensor's principal value of largest size. A coupling is the size of eQVzz/h, for the isotope's tabulated quadrupole moment Q (Stone, IAEA, INDC(NDS)-0833, 2021). A site's number counts its element's sites in the structure's order.", "Spin–orbit coupling is left out, which can move the gradients at and beside Gd. In our tests it moved some heavy elements' by next to nothing, and Bi's in Bi₂Se₃ by over half.", "The gradient at Gd is less sure than the known error says: in our tests on three metals, Gd's was 0.4 to 1.6 times the measured one.", "The gradients are those of the magnetic state, whose order, uneven filling of the orbitals or slight distortion can give a site a gradient or an asymmetry that the structure's symmetry forbids. Where it makes a site's atoms differ, the largest is given. An NQR line leaves out the hyperfine field of that order, which would split it.", "The remaining notes are on the crystal's structure and ground state.", "r²SCAN can choose the wrong magnetic order in a metal."], "caution": "Some of these results are doubtful; see the notes after them.", "values": {"sites": {"Li": {"Vzz_1e21_V_per_m2": -0.04}, "Gd": {"Vzz_1e21_V_per_m2": 11.4, "asymmetry": 0.97, "isotope": "155Gd", "quadrupole_coupling_size_MHz": 350, "highest_NQR_line_MHz": 201}, "Si1": {"Vzz_1e21_V_per_m2": -1.98, "asymmetry": 0.52}, "Si2": {"Vzz_1e21_V_per_m2": -1.9, "asymmetry": 0.75}}}, "structure": {"cell": {"a": 7.708, "b": 3.794, "c": 10.316}, "sites": [["Li", "4c", 0.0086, 0.25, 0.1079], ["Gd", "4c", 0.3626, 0.25, 0.8639], ["Si", "4c", 0.2658, 0.25, 0.5687], ["Si", "4c", 0.3417, 0.25, 0.179]], "relaxed_in": "r²SCAN", "starting_structure": "a guess, made by putting other elements into another crystal's structure, and relaxing or resizing it with learned potentials"}, "ground_state": {"method": "r²SCAN", "program": "dft", "energy_above_hull_meV_per_atom": 0, "magnetic_order": "ferromagnetic", "kind_of_order_is_decided_in_this_method": false}, "notes_on_the_results": {"notes": ["At Gd, Si1 and Si2, a coarser mesh of k-points may change the gradient by up to a quarter, or by 0.04 × 10²¹ V/m² where it is small.", "At Li the asymmetry comes out as 0.35, with Vzz towards a neighbouring Si, and 7Li's coupling and highest NQR line as 0.037 and 0.019 MHz. Only Vzz is given as a value, and it shows only that the gradient is near zero, since in a metal so small a one may be mostly the k-mesh's noise.", "Where the asymmetry is near 1, Vzz's sign and axis say little.", "The remaining notes are on the crystal's structure and ground state.", "The magnetic order is undecided, since the lowest states are too close to rank with confidence."]}, "run_times": {"this_property": ["r²SCAN single point with electric field gradients, 2 runs (16 atoms, spin-polarised): 54 s (300 k-points) and 75 s (650 k-points) on 16 vCPUs (Intel Xeon)."]}}